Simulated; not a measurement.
{"formula": "NaGe3P3", "space_group": "Pmc2_1", "property": "the gap and the moments in a hybrid functional", "method": {"name": "a hybrid functional, starting from the crystal as relaxed in r²SCAN", "program": "dft", "settings": {"hybrid": "B3LYP"}, "run_in": "B3LYP", "as_run": ["The DFT code calculated the crystal as relaxed in r²SCAN, with no atom moved, in B3LYP, which has 20% exact exchange at every range, with parameters fitted to molecules."], "in_general": "Bands and any moments are made self-consistent in the hybrid from the ground state's magnetic order, with atoms held and without spin–orbit coupling. The less a crystal screens, the more exact exchange it needs. In our tests against 125 nonmagnetic solids' measured gaps, HSE06 was mostly nearer where PBE0 gave under 5 eV, which averaged 0.5 too wide. PBE0 was nearer above. Beyond 6.5 eV both fell short. The DFT code gives the levels and the moments, and our own scripts find the band edges among them."}, "notes": ["The DFT code calculated the crystal as relaxed in r²SCAN, with no atom moved, in B3LYP, which has 20% exact exchange at every range, with parameters fitted to molecules."], "structure": {"cell": {"a": 3.63, "b": 8.412, "c": 10.444}, "sites": [["Na", "2a", 0, 0.1345, 0], ["Ge", "2a", 0, 0.2053, 0.2854], ["Ge", "2a", 0, 0.502, 0.8508], ["Ge", "2b", 0.5, 0.317, 0.5853], ["P", "2a", 0, 0.2725, 0.7209], ["P", "2b", 0.5, 0.129, 0.4226], ["P", "2b", 0.5, 0.434, 0.9875]], "relaxed_in": "r²SCAN", "starting_structure": "a measured one from the Crystallography Open Database"}, "values": {"band_gap_by_B3LYP_in_eV": 2.25}, "notes_on_the_results": {"notes": ["Band gap (B3LYP): 2.25 eV, indirect, from a point near k = (0, 0, 0.44) to the zone-boundary point k = (0.5, 0, 0). The least direct gap is 2.55 eV, at a point near k = (0, 0, 0.44). r²SCAN's own gap is 1.39 eV, from the zone-boundary point k = (0, 0.5, 0) to the zone-boundary point k = (0.5, 0, 0), and its least direct gap is 1.70 eV. Here k is in the reciprocal axes of the conventional cell."]}, "run_times": {"this_calculation": ["B3LYP single point with band energies (14 atoms, 48 k-points, bands at 2 k-points): 55 s on 16 vCPUs (Intel Xeon)."]}}